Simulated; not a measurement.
{"formula": "C22H24O16Sm2", "space_group": "P-1", "property": "one free layer's structure and bands, and the energy to peel it off the crystal", "method": {"name": "r²SCAN+rVV10, with HSE06 for the gap that is marked so", "program": "our DFT code", "known_error": "In our tests its exfoliation energies lay within the wide scatter of measurements for three crystals and 35% under the one measurement for a fourth, the gaps of 11 monolayers were on average a fifth narrower than tunnelling spectra give on a substrate (which itself narrows them), and the ionisation energies of three dichalcogenides were within 0.15 eV of the usual values on a substrate, so that with the narrow gaps their affinities came out 0.4 to 0.6 eV too large, while wide-gap BN's ionisation energy was 1.5 eV too small. Those tests were all without HSE06."}, "notes": ["The layers touch through hydrogen atoms and may be held by hydrogen bonds, which hold none of the crystals in our tests.", "Here k is in the reciprocal vectors of the layer's cell.", "The band edges leave out the 4f levels of Sm, which may really lie in the gap and set the ionisation energy or the affinity.", "The layer's values leave out spin–orbit coupling.", "The shortest contact between the crystal's layers is H–O.", "The layer was relaxed with about 14 Å of vacuum between its images, keeping its symmetry, and wasn't tested for distortions or unstable vibrations. Its cell is converged to about 0.3% by its stress, with any steps made between relaxations in fixed cells.", "The space group and the ground state are the bulk crystal's, as are the sizes of the errors in the later notes, though their warnings about the method hold for the layer too.", "The remaining notes are on the crystal's structure and ground state.", "Sm is calculated as trivalent, with its 4f electrons held in the core, so their moment and levels are left out. Its PAW file is pslibrary's, regenerated with an added f projector that was set by agreement with VASP.", "Sm's empty 4f level may really lie below the conduction band, and narrow the gap.", "The gap in r²SCAN+rVV10 is usually too narrow, unless a real 4f level lies inside it."], "caution": "Some of these results are doubtful; see the notes after them.", "values": {"exfoliation_energy_meV_per_Å2": 22.6, "exfoliation_energy_meV_per_atom": 24, "exfoliation_energy_without_relaxing_the_layer_meV_per_Å2": 37.8, "layer_band_gap_eV": 3.97, "layer_gap_is_direct": true, "layer_valence_top_at": "k = (0.5, 0)", "layer_conduction_bottom_at": "k = (0.5, 0)", "layer_band_gap_hse06_eV": 5.09, "layer_ionisation_energy_eV": 6.45, "layer_electron_affinity_eV": 2.47, "layer_magnetic_order_without_4f_moments": "none", "layer_thickness_between_outermost_nuclei_Å": 12.65, "layer_strain_when_freed_percent": {"least": -0.7, "greatest": 0.8}, "layer_spacing_in_the_crystal_Å": 9.27, "shortest_contact_between_layers_Å": 1.65}, "structure": {"free_layer": {"layer_group_in_its_standard_setting": "p-1", "cell": {"a": 6.775, "b": 10.434, "gamma": 108.1}, "columns": ["element", "x", "y", "height_Å"], "atoms": [["Sm", 0.7024, 0.904, -0.683], ["Sm", 0.2976, 0.096, 0.683], ["H", 0.4134, 0.3461, -6.324], ["H", 0.5629, 0.5922, -5.876], ["H", 0.3247, 0.1844, -4.438], ["H", 0.8619, 0.9567, -3.376], ["H", 0.5177, 0.9053, -3.367], ["H", 0.0528, 0.0526, -2.545], ["H", 0.4202, 0.0016, -2.53], ["H", 0.538, 0.5124, -1.68], ["H", 0.9934, 0.667, -1.585], ["H", 0.2502, 0.6614, -1.264], ["H", 0.8569, 0.4155, -1.075], ["H", 0.1119, 0.4132, -0.721], ["H", 0.8881, 0.5868, 0.721], ["H", 0.1431, 0.5845, 1.075], ["H", 0.7498, 0.3386, 1.264], ["H", 0.0066, 0.333, 1.585], ["H", 0.462, 0.4876, 1.68], ["H", 0.5798, 0.9984, 2.53], ["H", 0.9472, 0.9474, 2.545], ["H", 0.4823, 0.0947, 3.367], ["H", 0.1381, 0.0433, 3.376], ["H", 0.6753, 0.8156, 4.438], ["H", 0.4371, 0.4078, 5.876], ["H", 0.5866, 0.6539, 6.324], ["C", 0.4409, 0.3826, -5.305], ["C", 0.5248, 0.5202, -5.062], ["C", 0.3912, 0.2915, -4.249], ["C", 0.5614, 0.5672, -3.752], ["C", 0.6497, 0.714, -3.42], ["C", 0.4255, 0.3385, -2.936], ["C", 0.5112, 0.476, -2.698], ["C", 0.3727, 0.2482, -1.756], ["C", 0.1122, 0.6769, -0.819], ["C", 0.9731, 0.4287, -0.283], ["C", 0.1699, 0.8166, -0.262], ["C", 0.8302, 0.1834, 0.262], ["C", 0.0269, 0.5713, 0.283], ["C", 0.8878, 0.3231, 0.819], ["C", 0.6273, 0.7518, 1.756], ["C", 0.4888, 0.524, 2.698], ["C", 0.5745, 0.6615, 2.936], ["C", 0.3503, 0.286, 3.42], ["C", 0.4386, 0.4328, 3.752], ["C", 0.6088, 0.7085, 4.249], ["C", 0.4752, 0.4798, 5.062], ["C", 0.5591, 0.6174, 5.305], ["O", 0.6741, 0.8031, -4.294], ["O", 0.9014, 0.0202, -2.629], ["O", 0.4636, 0.9205, -2.5], ["O", 0.6924, 0.7383, -2.184], ["O", 0.3028, 0.1194, -1.895], ["O", 0.396, 0.2999, -0.609], ["O", 0.6474, 0.1249, -0.165], ["O", 0.0377, 0.8797, -0.164], ["O", 0.9623, 0.1203, 0.164], ["O", 0.3526, 0.8751, 0.165], ["O", 0.604, 0.7001, 0.609], ["O", 0.6972, 0.8806, 1.895], ["O", 0.3076, 0.2617, 2.184], ["O", 0.5364, 0.0795, 2.5], ["O", 0.0986, 0.9798, 2.629], ["O", 0.3259, 0.1969, 4.294]], "relaxed_in": "r²SCAN+rVV10"}, "bulk_crystal": {"cell": {"a": 6.776, "b": 10.096, "c": 10.38, "alpha": 90.84, "beta": 107.31, "gamma": 111.99}, "sites": [["Sm", "2i", 0.2417, 0.4107, 0.0795], ["H", "2i", 0.0734, 0.667, 0.6853], ["H", "2i", 0.0868, 0.8587, 0.1273], ["H", "2i", 0.0937, 0.8661, 0.3456], ["H", "2i", 0.1136, 0.4016, 0.5682], ["H", "2i", 0.1383, 0.5939, 0.4178], ["H", "2i", 0.2143, 0.7519, 0.122], ["H", "2i", 0.2354, 0.8406, 0.5888], ["H", "2i", 0.224, 0.121, 0.9878], ["H", "2i", 0.3272, 0.655, 0.6776], ["H", "2i", 0.3596, 0.3252, 0.4522], ["H", "2i", 0.4313, 0.0562, 0.7645], ["H", "2i", 0.4215, 0.2361, 0.9502], ["C", "2i", 0.0224, 0.4711, 0.5683], ["C", "2i", 0.1614, 0.5954, 0.6875], ["C", "2i", 0.1228, 0.1127, 0.2377], ["C", "2i", 0.1839, 0.9607, 0.4227], ["C", "2i", 0.194, 0.543, 0.8234], ["C", "2i", 0.2172, 0.097, 0.3837], ["C", "2i", 0.2623, 0.9465, 0.5591], ["C", "2i", 0.3324, 0.219, 0.4819], ["C", "2i", 0.3735, 0.0677, 0.6577], ["C", "2i", 0.4101, 0.2046, 0.6191], ["C", "2i", 0.4709, 0.6642, 0.278], ["O", "2i", 0.0389, 0.0051, 0.1479], ["O", "2i", 0.0619, 0.5368, 0.8893], ["O", "2i", 0.0686, 0.7589, 0.1023], ["O", "2i", 0.1315, 0.2373, 0.2138], ["O", "2i", 0.3488, 0.2153, 1.0206], ["O", "2i", 0.3515, 0.5002, 0.8739], ["O", "2i", 0.4146, 0.6784, 0.1505], ["O", "2i", 0.4221, 0.5412, 0.3137]], "relaxed_in": "r²SCAN+rVV10", "starting_structure": "a measured one from the Crystallography Open Database"}}, "ground_state": {"method": "r²SCAN+rVV10", "program": "our DFT code", "energy_above_hull_meV_per_atom": 113, "magnetic_order_without_4f_moments": "none"}, "notes_on_the_results": {"notes": ["The layer changes its shape when it's freed, with atoms moving by up to 1.3 Å.", "Where the edges lie is less sure than the gap, since other valleys may come close.", "In HSE06, by our DFT code, at the same positions and without spin–orbit coupling, the layer's gap is 5.09 eV, direct or nearly so. The crystal's gap in HSE06 is 4.54 eV.", "The remaining notes are on the crystal's structure and ground state.", "The crystal's relaxation moved far from the starting structure."]}, "run_times": {"this_property": ["Our DFT code, r²SCAN+rVV10 single point, 16 runs (64 atoms): from 14 s to 23 s (both of those: 36 k-points) on 16 vCPUs (AMD EPYC), summing to 4.7 min.", "Our DFT code, r²SCAN+rVV10 relaxation in a fixed cell, 7 runs (64 atoms): from 40 s (36 k-points, 10 steps) to 75 s (12 k-points, cell with vacuum, 13 steps) on 16 vCPUs, summing to 6.8 min.", "Our DFT code, r²SCAN+rVV10 single point with band energies, 2 runs (64 atoms, 12 k-points, cell with vacuum): 31 s (bands at 14 k-points) and 59 s (bands at 55 k-points) on 16 vCPUs (AMD EPYC).", "Our DFT code, HSE06 single point with band energies, 2 runs (64 atoms): 4.2 min (12 k-points, bands at 3 k-points) and 13 min (6 k-points, bands at 1 k-point, cell with vacuum) on 32 vCPUs (AMD EPYC).", "Together these used 12 vCPU-hours."]}}